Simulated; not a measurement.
{"series": "Ions by the loss of NMe2 from SnHₙ(NMe2), in the gas", "what_changes": "the number of H ligands, n", "about": "These values are gathered from the members' own records, and the series may have further members that aren't given here. A pair of members is compared in the methods that have both. The methods disagree on it if two put it in opposite orders, each by more than any stated margin, and it's otherwise too close to tell if one is within that margin. Signs are counted likewise. A percentage is null where the mean size is within the margin. Agreement between methods doesn't show that they're right.", "quantities": [{"quantity": "the threshold at 0 K of dissociative attachment, with the electron on what is lost, in eV", "methods_and_checks": ["A threshold is the least energy that an electron has to bring for the parts at rest, with no barrier or resonance calculated, and a negative one means that the step gives out energy. Single points in PySCF, in a triple-zeta basis with diffuse functions (quadruple zeta for CCSD(T)), on ωB97X-D3(BJ) structures, with a shared spin–orbit shift and, unless the value is vertical, zero-point energy. A member may never have been made. Each ion has the lowest form that any start reached. Other isomers weren't searched for, and may lie lower. Thresholds of attachment aren't checked against measurements."], "members": [{"member": "e⁻ + Sn(NMe2) → Sn + NMe2⁻", "note": "One determinant may give only part of the spin–orbit lowering of the free Sn, so thresholds that produce it may be too high.", "ωB97M-V": 2.0, "PBE0-D3(BJ)": 2.05, "r²SCAN-D4": 2.04, "B2GP-PLYP-D3(BJ)": 2.15, "CCSD(T)": 2.07}, {"member": "e⁻ + SnH(NMe2) → SnH + NMe2⁻", "ωB97M-V": 2.18, "PBE0-D3(BJ)": 2.2, "r²SCAN-D4": 2.15, "B2GP-PLYP-D3(BJ)": 2.32, "CCSD(T)": 2.27}, {"member": "e⁻ + SnH2(NMe2) → SnH2 + NMe2⁻", "ωB97M-V": 1.08, "PBE0-D3(BJ)": 1.2, "r²SCAN-D4": 1.22, "B2GP-PLYP-D3(BJ)": 1.17, "CCSD(T)": 1.1}, {"member": "e⁻ + SnH3(NMe2) → SnH3 + NMe2⁻", "ωB97M-V": 2.05, "PBE0-D3(BJ)": 2.0, "r²SCAN-D4": 1.86, "B2GP-PLYP-D3(BJ)": 2.12, "CCSD(T)": 2.12}], "agreement": {"margin": 0.05, "all methods": {"on_each_member's_sign": {"agree": 4, "disagree": 0}, "on_each_pair's_order": {"agree": 5, "disagree": 0, "too_close_to_tell": 1}}, "PBE0-D3(BJ) against ωB97M-V": {"on_each_member's_sign": {"agree": 4, "disagree": 0}, "on_each_pair's_order": {"agree": 5, "disagree": 0, "too_close_to_tell": 1}, "mean_difference": 0.035, "mean_absolute_difference_as_percent_of_the_mean_size": 3.3, "mean_absolute_difference_in_changes_between_members_as_percent_of_their_mean_size": 16.1}, "r²SCAN-D4 against ωB97M-V": {"on_each_member's_sign": {"agree": 4, "disagree": 0}, "on_each_pair's_order": {"agree": 5, "disagree": 0, "too_close_to_tell": 1}, "mean_difference": -0.01, "mean_absolute_difference_as_percent_of_the_mean_size": 5.5, "mean_absolute_difference_in_changes_between_members_as_percent_of_their_mean_size": 31.6}, "B2GP-PLYP-D3(BJ) against ωB97M-V": {"on_each_member's_sign": {"agree": 4, "disagree": 0}, "on_each_pair's_order": {"agree": 5, "disagree": 0, "too_close_to_tell": 1}, "mean_difference": 0.112, "mean_absolute_difference_as_percent_of_the_mean_size": 6.2, "mean_absolute_difference_in_changes_between_members_as_percent_of_their_mean_size": 8.7}, "CCSD(T) against ωB97M-V": {"on_each_member's_sign": {"agree": 4, "disagree": 0}, "on_each_pair's_order": {"agree": 5, "disagree": 0, "too_close_to_tell": 1}, "mean_difference": 0.0625, "mean_absolute_difference_as_percent_of_the_mean_size": 3.4, "mean_absolute_difference_in_changes_between_members_as_percent_of_their_mean_size": 6.3}}}, {"quantity": "the threshold at 0 K of dissociative ionisation, in eV", "methods_and_checks": ["A threshold is the least energy that an electron has to bring for the parts at rest, with no barrier or resonance calculated, and a negative one means that the step gives out energy. Single points in PySCF, in a triple-zeta basis with diffuse functions (quadruple zeta for CCSD(T)), on ωB97X-D3(BJ) structures, with a shared spin–orbit shift and, unless the value is vertical, zero-point energy. A member may never have been made. Each ion has the lowest form that any start reached. Other isomers weren't searched for, and may lie lower. The check that follows covers only the members that are marked as within it. On 16 measured thresholds of dissociative ionisation (of halomethanes, three hydrides and three carbonyls), ωB97M-V is off by a mean of 0.25 eV (2.1%), which passes the limit of 3% that was set beforehand, as do its trends."], "members": [{"member": "e⁻ + Sn(NMe2) → Sn⁺ + NMe2 + 2 e⁻", "ωB97M-V": 9.51, "PBE0-D3(BJ)": 9.6, "r²SCAN-D4": 9.69, "B2GP-PLYP-D3(BJ)": 9.67, "CCSD(T)": 9.71}, {"member": "e⁻ + SnH(NMe2) → SnH⁺ + NMe2 + 2 e⁻", "ωB97M-V": 9.91, "PBE0-D3(BJ)": 9.95, "r²SCAN-D4": 10.02, "B2GP-PLYP-D3(BJ)": 10.05, "CCSD(T)": 10.09}, {"member": "e⁻ + SnH2(NMe2) → SnH2⁺ (as loosely held pieces) + NMe2 + 2 e⁻", "note": "SnH2⁺ has 2 stretched or broken Sn–H bonds (2.47 Å) and 1 new H–H contact at a bonding distance (0.76 Å). Without the long bonds, its pieces are Sn (Hirshfeld charge +0.86) and H2 (Hirshfeld charge +0.14). So this value isn't comparable with an intact ion's.", "ωB97M-V": 9.27, "PBE0-D3(BJ)": 9.35, "r²SCAN-D4": 9.44, "B2GP-PLYP-D3(BJ)": 9.26, "CCSD(T)": 9.36}, {"member": "e⁻ + SnH3(NMe2) → SnH3⁺ + NMe2 + 2 e⁻", "ωB97M-V": 10.08, "PBE0-D3(BJ)": 10.03, "r²SCAN-D4": 10.0, "B2GP-PLYP-D3(BJ)": 10.15, "CCSD(T)": 10.25}], "agreement": {"margin": 0.05, "all methods": {"on_each_member's_sign": {"agree": 4, "disagree": 0}, "on_each_pair's_order": {"agree": 5, "disagree": 0, "too_close_to_tell": 1}}, "PBE0-D3(BJ) against ωB97M-V": {"on_each_member's_sign": {"agree": 4, "disagree": 0}, "on_each_pair's_order": {"agree": 6, "disagree": 0}, "mean_difference": 0.04, "mean_absolute_difference_as_percent_of_the_mean_size": 0.7, "mean_absolute_difference_in_changes_between_members_as_percent_of_their_mean_size": 16.3}, "r²SCAN-D4 against ωB97M-V": {"on_each_member's_sign": {"agree": 4, "disagree": 0}, "on_each_pair's_order": {"agree": 5, "disagree": 0, "too_close_to_tell": 1}, "mean_difference": 0.095, "mean_absolute_difference_as_percent_of_the_mean_size": 1.4, "mean_absolute_difference_in_changes_between_members_as_percent_of_their_mean_size": 29.7}, "B2GP-PLYP-D3(BJ) against ωB97M-V": {"on_each_member's_sign": {"agree": 4, "disagree": 0}, "on_each_pair's_order": {"agree": 6, "disagree": 0}, "mean_difference": 0.09, "mean_absolute_difference_as_percent_of_the_mean_size": 1.0, "mean_absolute_difference_in_changes_between_members_as_percent_of_their_mean_size": 20.5}, "CCSD(T) against ωB97M-V": {"on_each_member's_sign": {"agree": 4, "disagree": 0}, "on_each_pair's_order": {"agree": 6, "disagree": 0}, "mean_difference": 0.16, "mean_absolute_difference_as_percent_of_the_mean_size": 1.7, "mean_absolute_difference_in_changes_between_members_as_percent_of_their_mean_size": 12.0}}}, {"quantity": "the threshold at 0 K of dissociative attachment, with the electron on what remains, in eV", "methods_and_checks": ["A threshold is the least energy that an electron has to bring for the parts at rest, with no barrier or resonance calculated, and a negative one means that the step gives out energy. Single points in PySCF, in a triple-zeta basis with diffuse functions (quadruple zeta for CCSD(T)), on ωB97X-D3(BJ) structures, with a shared spin–orbit shift and, unless the value is vertical, zero-point energy. A member may never have been made. Each ion has the lowest form that any start reached. Other isomers weren't searched for, and may lie lower. Thresholds of attachment aren't checked against measurements."], "members": [{"member": "e⁻ + Sn(NMe2) → Sn⁻ + NMe2", "ωB97M-V": 1.36, "PBE0-D3(BJ)": 1.2, "r²SCAN-D4": 1.08, "B2GP-PLYP-D3(BJ)": 1.49, "CCSD(T)": 1.34}, {"member": "e⁻ + SnH(NMe2) → SnH⁻ + NMe2", "ωB97M-V": 1.56, "PBE0-D3(BJ)": 1.39, "r²SCAN-D4": 1.23, "B2GP-PLYP-D3(BJ)": 1.7, "CCSD(T)": 1.61}, {"member": "e⁻ + SnH2(NMe2) → SnH2⁻ + NMe2", "ωB97M-V": 0.41, "PBE0-D3(BJ)": 0.36, "r²SCAN-D4": 0.28, "B2GP-PLYP-D3(BJ)": 0.52, "CCSD(T)": 0.44}, {"member": "e⁻ + SnH3(NMe2) → SnH3⁻ + NMe2", "ωB97M-V": 0.65, "PBE0-D3(BJ)": 0.57, "r²SCAN-D4": 0.41, "B2GP-PLYP-D3(BJ)": 0.77, "CCSD(T)": 0.74}], "agreement": {"margin": 0.05, "all methods": {"on_each_member's_sign": {"agree": 4, "disagree": 0}, "on_each_pair's_order": {"agree": 6, "disagree": 0}}, "PBE0-D3(BJ) against ωB97M-V": {"on_each_member's_sign": {"agree": 4, "disagree": 0}, "on_each_pair's_order": {"agree": 6, "disagree": 0}, "mean_difference": -0.115, "mean_absolute_difference_as_percent_of_the_mean_size": 11.6, "mean_absolute_difference_in_changes_between_members_as_percent_of_their_mean_size": 10.6}, "r²SCAN-D4 against ωB97M-V": {"on_each_member's_sign": {"agree": 4, "disagree": 0}, "on_each_pair's_order": {"agree": 6, "disagree": 0}, "mean_difference": -0.245, "mean_absolute_difference_as_percent_of_the_mean_size": 24.6, "mean_absolute_difference_in_changes_between_members_as_percent_of_their_mean_size": 15.4}, "B2GP-PLYP-D3(BJ) against ωB97M-V": {"on_each_member's_sign": {"agree": 4, "disagree": 0}, "on_each_pair's_order": {"agree": 6, "disagree": 0}, "mean_difference": 0.125, "mean_absolute_difference_as_percent_of_the_mean_size": 12.6, "mean_absolute_difference_in_changes_between_members_as_percent_of_their_mean_size": 2.4}, "CCSD(T) against ωB97M-V": {"on_each_member's_sign": {"agree": 4, "disagree": 0}, "on_each_pair's_order": {"agree": 6, "disagree": 0}, "mean_difference": 0.0375, "mean_absolute_difference_as_percent_of_the_mean_size": 4.8, "mean_absolute_difference_in_changes_between_members_as_percent_of_their_mean_size": 8.4}}}]}